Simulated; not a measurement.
{"formula": "Sc3MgO", "space_group": "Cmcm", "property": "relaxed structure and formation energy", "method": {"name": "r²SCAN", "program": "dft", "known_error": "On compounds other than oxides and halides in our tests, it missed measured formation enthalpies by 0.06 eV per atom and volumes by 1.6% on average. Its competing phases and elements may have used any of our builds. Put on one zero, their energies agreed within 0.13 meV per atom in nine of ten, but about one magnetic run in fifty ended in another state."}, "notes": ["A learned potential took the relaxation's first steps, and DFT finished it. No distortion of lower symmetry was looked for, except any that an order of spins or orbitals brings, so the crystal may be unstable against one.", "The hull is built from a list of measured and predicted phases of these elements, in the same method. Most of those were relaxed by a learned potential and then loosely by DFT, which in a few left the potential's cell as it was.", "In our tests the cohesive energies of 22 transition metals missed by 0.4 eV per atom on average, and a compound carries its elements' errors in proportion.", "The states at the Fermi level are averaged over about 0.1 eV.", "A label such as Sc1 counts that element's sites, in the structure's order.", "The formation energy is relative to hcp Sc (ferromagnetic in r²SCAN, unlike the real metal; the moments lower that metal by about 40 meV per Sc atom), hcp Mg and O₂ molecules."], "caution": "Some of these results are doubtful; see the notes after them.", "structure": {"cell": {"a": 3.311, "b": 12.385, "c": 8.992}, "sites": [["Sc", "4c", 0, 0.0333, 0.25], ["Sc", "8f", 0, 0.382, 0.0385], ["Mg", "4c", 0, 0.7409, 0.25], ["O", "4a", 0, 0, 0]], "relaxed_in": "r²SCAN", "before_relaxation": {"source": "a calculated one from the Alexandria database", "space_group": "Cmcm", "cell": {"a": 3.318, "b": 12.331, "c": 9.101}, "sites": [["Sc", "4c", 0, 0.0316, 0.25], ["Sc", "8f", 0, 0.3808, 0.0359], ["Mg", "4c", 0, 0.7424, 0.25], ["O", "4a", 0, 0, 0]]}}, "values": {"formation_energy_eV_per_atom": -1.266, "energy_above_hull_meV_per_atom": 58, "cohesive_energy_eV_per_atom": 4.59, "band_gap_eV": 0.0, "states_at_fermi_level_per_eV_per_atom": 0.65, "unenhanced_sommerfeld_coefficient_mJ_per_K2_per_mol_of_atoms": 1.53, "density_g_per_cm3": 3.16, "volume_Å3_per_atom": 18.44, "magnetic_order": "none", "dimensions_of_bonding": 3, "is_polar": false, "nearest_neighbours_Å": {"Sc–O": 2.24, "Sc–Mg": 3.01}, "neighbours": {"Sc1": "2 O at 2.29 Å (159° apart), 2 Mg at 3.06 Å and 10 Sc (4 at 3.14, 4 at 3.25 and 2 at 3.31 Å)", "Sc2": "2 O at 2.24 Å (96° apart), 7 Sc at 3.00 to 3.31 Å and 3 Mg (1 at 3.01 and 2 at 3.07 Å)", "Mg": "8 Sc (2 at 3.01, 2 at 3.06 and 4 at 3.07 Å) and 2 Mg at 3.31 Å", "O": "6 Sc (4 at 2.24 and 2 at 2.29 Å) [OSc₆ octahedron, angles 84 to 96°]"}, "lowest_mixture_of_other_formulas": [{"formula": "Sc4Mg3", "space_group": "I4/mmm", "share_of_atoms": 0.467, "formation_energy_eV_per_atom": -0.036, "structure_is_from": "Alexandria"}, {"formula": "Sc2O3", "space_group": "Ia-3", "share_of_atoms": 0.333, "formation_energy_eV_per_atom": -3.857, "structure_is_from": "the Materials Project"}, {"formula": "Sc", "share_of_atoms": 0.2}], "energy_above_that_mixture_meV_per_atom": 36}, "notes_on_the_results": {"notes": ["The crystal lies 58 meV per atom above another structure of this formula, one from OQMD in space group Pm-3m. That structure has a formation energy of −1.324 eV per atom and 18.0 Å³ per atom, and is listed with 5 atoms in its primitive cell. On its own mesh of k-points, that structure's gap is zero in r²SCAN.", "No lower state came from starting with parallel or opposed spins."]}, "run_times": {"relaxation_and_ground_state": ["The learned potential PET-MAD, first guess at the structure, which DFT may not use (10 atoms): 10 s on 4 vCPUs (AMD EPYC).", "r²SCAN single point, 10 runs (10 atoms): from 10 s (192 k-points, light settings) to 31 s (180 k-points, spin-polarised, light settings) on 4 vCPUs (AMD EPYC), summing to 3.7 min.", "r²SCAN single point, 3 runs (spin-polarised, light settings): from 14 s to 16 s (both of those: 20 atoms, 96 k-points) on 16 vCPUs (AMD EPYC), summing to 44 s.", "r²SCAN relaxation (10 atoms, 192 k-points, 6 steps): 10 s on 16 vCPUs (AMD EPYC).", "r²SCAN single point with band energies (10 atoms, 288 k-points, bands at 242 k-points): 12 s on 16 vCPUs (AMD EPYC).", "Together these used 33 vCPU-minutes."]}}